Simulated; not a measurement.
{"subject": "Segregation of Si to the coincidence interface of Cu(111) with N-terminated TiN(111)", "series": ["Guests at the coincidence interface of Cu(111) with N-terminated TiN(111), in which the guest changes", "Si at the interfaces of Cu (fcc), in which the other material or the faces that meet changes"], "method": "Plane-wave PAW r²SCAN, at a cutoff of 510 eV, with no spin–orbit coupling, zero-point energy or entropy. The periodic cell has 147 sites and one guest for every 0.66 nm² of the interface, 8.8 Å from its images. Its size is fixed, and its second interface, whose atoms are held, is 14.0 Å away across the Cu. The learned potential PET-MAD proposed forms at the interface from 49 starts. r²SCAN relaxed 5 of those forms, mostly the likeliest to be lowest. The perfect crystal, in a cell of 108 sites, was searched likewise. The starts had the guest both on sites and in holes, and an atom that it replaces goes to the perfect crystal. A guest beside a vacancy wasn't tried, and a large one may lie lower there. Nor was it tried on the sites of the TiN or inside that, where it may lie lower. Relaxations ran to 0.015 eV/Å, looser than the program's default, on 6 k-points with a Gaussian smearing of 0.25 eV. Each energy is a single point on 36 k-points, at a smearing of 0.15 eV, with a search for lower electronic states, extrapolated to no smearing. In those the program solves a few k-points and interpolates to the rest, which isn't its default, and the search's trials take a coarser mesh. The other cells' meshes are about as dense. The other methods are such single points on r²SCAN's lowest structures, scaled to their own volume of Cu: PBEsol (480 eV, lengths × 0.9964) and RPBE (480 eV, lengths × 1.0269). Neighbours are an element's atoms up to 1.25 times as far as its nearest. A segregation energy is a form's energy less that of the guest's lowest form in the perfect crystal, so a negative one means that the interface binds it. Whether the guest would dissolve or precipitate isn't tested.", "known_errors": "In our tests on 6 cases at interfaces, twice the area moved the lowest segregation energy by 0.04 eV on average (8% of the mean size, and at most 0.11 eV), and the change in the work of separation by 0.07 eV on average (8% of the mean size, and at most 0.18 eV). Harder searches on other potentials found a form over 0.05 eV lower, in the bulk or at the interface, in none of 20 random cases, and on the faces in 4 of 20. None of those tests had a compound wire or SiO2. ", "lab_check": "Too few measurements could be compared to pass or fail our segregation energies at interfaces. Against the only one, a loosely measured enthalpy at Al's interface with Al₂O₃, r²SCAN bound the guest too weakly, by 57% of the measured size.", "clean_interface": {"method": "r²SCAN", "surface_cells_of_wire_and_partner": [4, 3], "angle_between_their_shortest_lattice_vectors_deg": 30.0, "wire_strain_percent": 0, "partner_principal_strains_percent": [-2.4, -2.4], "wire_thickness_A": 14.0, "partner_thickness_A": 8.9, "wire_atoms_in_a_full_layer": 12, "wire_atoms_added_at_the_interface": 0, "wires_outer_layers": [{"atoms": 12, "spacing_from_the_partners_first_layer_A": 1.69}], "pairs_across_the_interface": {"Cu-N": {"shortest_A": 1.9, "within_2.44_A": {"pairs_per_nm2": 31.6, "mean_A": 2.13}}, "Cu-Ti": {"shortest_A": 2.81, "within_3.5_A": {"pairs_per_nm2": 27.1, "mean_A": 3.06}}}, "work_of_separation_J_m2": 2.07, "work_of_parting_one_layer_within_the_wire_J_m2": 3.47, "found_by": "learned potentials' searches over translations and the number of the wire's atoms, with the lowest forms relaxed in r²SCAN. The orientation and termination were chosen, and the interface was kept sharp."}, "in_the_perfect_crystal": [{"form": "in place of Cu", "r²SCAN": {"site_without_the_guest": {"neighbours": "12 Cu at a mean 2.53 Å", "Voronoi_volume_A3": 11.4}, "guest_to_neighbours_A": {"Cu": [2.52, 2.52, 2.52, 2.52, 2.52, 2.52, 2.52, 2.52, 2.52, 2.52, 2.52, 2.52]}, "guest_Voronoi_volume_A3": 11.3, "largest_move_of_the_host_A": 0.02, "guest_Bader_charge_e": 0.1}}], "at_the_interface": [{"form": "in place of Cu, 1.0 Å from the plane (the tightest site)", "such_places_per_nm2": 4.52, "r²SCAN": {"site_without_the_guest": {"neighbours": "1 N at a mean 1.90 Å and 9 Cu at a mean 2.50 Å", "Voronoi_volume_A3": 10.6}, "guest_to_neighbours_A": {"N": [1.76]}, "guest_Voronoi_volume_A3": 10.2, "largest_move_of_the_host_A": 0.09, "guest_Bader_charge_e": 0.88, "segregation_energy_eV": -0.25}}, {"form": "in place of Cu, 2.9 Å from the plane", "such_places_per_nm2": 13.55, "r²SCAN": {"site_without_the_guest": {"neighbours": "12 Cu at a mean 2.52 Å", "Voronoi_volume_A3": 11.4}, "guest_to_neighbours_A": {"Cu": [2.41, 2.5, 2.5, 2.5, 2.51, 2.51, 2.51, 2.53, 2.54, 2.55, 2.55, 2.55]}, "guest_Voronoi_volume_A3": 11.2, "largest_move_of_the_host_A": 0.04, "guest_Bader_charge_e": 0.14, "segregation_energy_eV": 0.0}}, {"form": "in place of Cu, 2.9 Å from the plane (the roomiest site)", "such_places_per_nm2": 4.52, "r²SCAN": {"site_without_the_guest": {"neighbours": "12 Cu at a mean 2.53 Å", "Voronoi_volume_A3": 11.5}, "guest_to_neighbours_A": {"Cu": [2.5, 2.5, 2.5, 2.51, 2.51, 2.51, 2.53, 2.53, 2.53, 2.55, 2.55, 2.55]}, "guest_Voronoi_volume_A3": 11.3, "largest_move_of_the_host_A": 0.03, "guest_Bader_charge_e": 0.13, "segregation_energy_eV": 0.08}}, {"form": "in place of Cu, 0.8 Å from the plane", "such_places_per_nm2": 13.55, "r²SCAN": {"site_without_the_guest": {"neighbours": "2 N at a mean 2.17 Å, 9 Cu at a mean 2.53 Å and 3 Ti at a mean 3.28 Å", "Voronoi_volume_A3": 10.9}, "guest_to_neighbours_A": {"N": [1.83, 1.83], "Cu": [2.46, 2.52, 2.6, 2.6, 2.6, 2.6, 2.7, 2.72, 2.76]}, "guest_Voronoi_volume_A3": 10.2, "largest_move_of_the_host_A": 0.19, "guest_Bader_charge_e": 1.5, "segregation_energy_eV": 0.17}}, {"form": "interstitial, 0.2 Å from the plane, towards the TiN", "such_places_per_nm2": 13.55, "r²SCAN": {"nearest_site_of_the_clean_cell_A": 1.28, "guest_to_neighbours_A": {"N": [1.74, 1.75, 1.75], "Cu": [2.09, 2.35]}, "guest_Voronoi_volume_A3": 8.0, "largest_move_of_the_host_A": 0.98, "guest_Bader_charge_e": 2.53, "segregation_energy_eV": 1.74}}], "lowest_form": {"segregation_energy_eV": {"r²SCAN": -0.25, "PBEsol": -0.36, "RPBE": -0.3}, "agreement": "The methods agree on the sign. In r²SCAN, PBEsol and RPBE the interface binds the guest. They span 0.11 eV, or 31% of the largest."}, "cohesion": {"method": "The cell is parted between its two materials by 13 Å of vacuum, with a dipole correction, and relaxed. The change in the work of separation is the guest's energy on the faces less that in its lowest form at the interface (Rice and Wang's measure), so a positive one strengthens it and a negative one embrittles it. This is ideal brittle parting, with no plasticity, and it matters only as far as the guest gathers there. r²SCAN relaxed 4 of the potential's forms on the faces. The two materials stay joined at the cell's second interface.", "lab_check": "This sort missed its lab check, of the sign of a guest's effect on adhesion. With the guest in the lowest form that counted on either face, r²SCAN (in some cases r²SCAN+rVV10) had the right sign in 12 of 13 cases where it lowers a measured adhesion, and in 6 of 11 where it raises one (3 of 11 before we found values on oxides' faces unsound, and stopped counting them). With the guest kept on the wire's face those were 9 of 13 and 9 of 11. Most of the measurements are loose, and a bare face can be far more reactive than a real one.", "with_the_guest_on_the_face_of_the_wire": {"form": "in place of Cu, in the outermost plane of the face of Cu", "r²SCAN": {"site_without_the_guest": {"neighbours": "9 Cu at a mean 2.52 Å"}, "guest_to_neighbours_A": {"Cu": [2.5, 2.5, 2.5, 2.5, 2.5, 2.5, 2.54, 2.54, 2.54]}, "largest_move_of_the_host_A": 0.04, "guest_Bader_charge_e": 0.0, "change_in_work_function_eV": -0.01, "segregation_energy_eV": -0.44}, "change_in_work_of_separation_eV_per_guest": {"r²SCAN": -0.19, "PBEsol": -0.03, "RPBE": 0.0}}, "with_the_guest_on_the_face_of_the_other_material": {"form": "added, 1.1 Å beyond the outermost plane of the face of TiN", "r²SCAN": {"guest_to_neighbours_A": {"N": [1.84, 1.84, 1.84]}, "largest_move_of_the_host_A": 0.21, "guest_Bader_charge_e": 2.02, "change_in_work_function_eV": -1.03, "segregation_energy_eV": -1.6}}}, "structure": {"about": "The lowest form at the interface, relaxed in r²SCAN, in Å, from the guest outwards. The interface is normal to z.", "cell": [[7.585, 4.379, 0.0], [-7.585, 4.379, 0.0], [0.0, 0.0, 22.909]], "atoms": "Si 0.00 0.00 0.00; N 0.00 0.00 1.76; Cu -0.01 -1.47 -1.95; Cu -1.27 0.74 -1.95; Cu 1.28 0.73 -1.95; Cu 1.23 2.15 0.11; Cu -2.48 -0.01 0.11; Cu 1.25 -2.14 0.11; Cu -1.27 2.21 0.09; Cu 2.55 -0.01 0.09; Cu -1.28 -2.21 0.09; Ti 0.85 1.48 2.84; Ti 0.85 -1.49 2.84; Ti -1.71 0.00 2.84; N 0.00 2.91 1.72; N 2.52 1.45 1.72; N 2.52 -1.46 1.72; N -2.53 1.45 1.72; N -2.53 -1.46 1.72; N 0.00 -2.92 1.72; Cu -2.55 -1.47 -1.96; Cu 0.00 2.94 -1.96; Cu 2.55 -1.48 -1.96; Cu 0.00 1.46 -4.01; Cu 1.26 -0.73 -4.01; Cu -1.26 -0.73 -4.01; Cu -3.78 0.73 -1.99; Cu 2.52 2.91 -1.99; Cu 1.26 -3.64 -1.99; Cu 3.79 0.74 -1.99; Ti 3.36 0.00 2.79; Ti -1.68 2.91 2.79; Ti -1.68 -2.91 2.79; Cu -3.80 2.16 0.12; Cu -3.81 -2.17 0.12; N -0.85 1.45 4.11; N 1.68 0.00 4.11; N -0.85 -1.46 4.11; Cu -2.53 1.46 -4.04; Cu 2.52 1.46 -4.04; Cu 0.00 -2.92 -4.04; Cu 5.06 0.00 -0.04; Cu -5.06 0.00 -0.04; Ti -4.21 1.46 2.80; Ti -4.21 -1.47 2.80; N 1.68 2.92 4.12; N 1.68 -2.93 4.12; N -3.38 0.00 4.12; Ti 0.00 -0.01 5.35; N 5.05 -0.01 1.85; N -5.06 0.00 1.85; Cu -1.26 3.64 -4.05; Cu 3.79 -0.73 -4.05; Cu -2.52 -2.92 -4.05; Cu 1.26 3.65 -4.05; Cu -3.79 -0.73 -4.05; Cu 2.53 -2.92 -4.05; Cu 5.04 -1.46 -1.99; N 4.21 1.46 4.12; N 4.21 -1.47 4.12; Ti -0.01 2.91 5.35; Ti 2.52 1.45 5.35; Ti 2.52 -1.46 5.35; Ti -2.52 1.45 5.35; Ti -2.52 -1.47 5.35; Ti -0.01 -2.92 5.35; Cu 0.00 0.00 -6.10; Cu 1.26 2.18 -6.10; Cu 1.26 -2.19 -6.10; Cu -2.52 0.00 -6.10; Cu -1.26 2.18 -6.10; Cu 2.52 0.00 -6.10; Cu -1.26 -2.19 -6.10; Cu 6.33 0.72 -1.99; N 0.84 1.46 6.58; N 0.84 -1.47 6.58; N -1.69 -0.01 6.58; Ti -6.75 0.00 2.80; Ti -5.06 -0.01 5.33; Ti 5.05 -0.01 5.35; N 3.37 -0.01 6.58; N -1.69 2.91 6.58; N -1.69 -2.92 6.58; Cu -3.79 2.19 -6.10; Cu 3.79 2.19 -6.10; Cu 0.00 -4.38 -6.10; Cu -7.56 0.01 0.12; N 6.74 -0.01 4.12; Cu 5.06 0.00 -6.11; Cu -5.06 0.00 -6.11; N -4.22 1.46 6.57; N -4.22 -1.47 6.57; Ti 1.69 -0.01 7.90; Ti -0.85 1.46 7.90; Ti -0.85 -1.47 7.90; Cu 1.26 0.73 -8.17; Cu 0.00 -1.47 -8.17; Cu -1.27 0.73 -8.17; Ti 1.68 2.91 7.90; Ti 1.68 -2.92 7.90; Ti -3.37 -0.01 7.90; Cu 0.00 2.92 -8.16; Cu 2.53 -1.46 -8.16; Cu -2.53 -1.46 -8.16; N -0.01 -0.01 8.84; Cu 2.52 2.91 -8.17; Cu 3.78 0.73 -8.17; Cu -2.53 2.91 -8.17; Cu -3.79 0.73 -8.17; Cu 1.26 -3.65 -8.17; Ti 4.21 1.46 7.90; Ti 4.21 -1.47 7.90; N -6.75 -0.01 6.57; N 2.52 1.45 8.97; N -2.53 1.45 8.97; N -0.01 -2.93 8.97; N -0.01 2.91 8.98; N 2.52 -1.47 8.98; N -2.53 -1.47 8.98; N 5.05 -0.01 8.84; N -5.06 -0.01 8.84; Cu 0.00 1.47 -10.22; Cu 1.27 -0.75 -10.22; Cu -1.28 -0.74 -10.22; Cu 6.32 0.73 -8.17; Ti 6.74 -0.01 7.90; Cu 2.52 1.45 -10.27; Cu -2.53 1.45 -10.27; Cu -0.01 -2.92 -10.27; Cu -0.01 -0.01 10.74; Cu 2.50 -0.01 10.59; Cu -1.26 2.16 10.59; Cu -1.26 -2.18 10.59; Cu 1.27 2.20 10.59; Cu 1.27 -2.22 10.59; Cu -2.56 -0.01 10.59; Cu -1.26 3.63 -10.22; Cu 3.78 -0.74 -10.22; Cu 1.25 3.64 -10.22; Cu -2.53 -2.91 -10.22; Cu 2.53 -2.91 -10.22; Cu -3.79 -0.75 -10.22; Cu 3.80 2.16 10.59; Cu 3.80 -2.18 10.59; Cu 5.05 -0.01 10.74; Cu -5.06 -0.01 10.74; Cu 7.56 -0.01 10.59"}, "run_times": ["relaxations with the learned potential PET-MAD, which propose the guest's sites, 3 runs (108 to 147 atoms): 118 to 274 s each on 16 vCPUs (AMD EPYC, Intel Xeon).", "r²SCAN relaxation, 12 runs (108 to 148 atoms): 95 to 1,980 s each on 8 vCPUs (AMD EPYC, Intel Xeon).", "r²SCAN single point, with a search for lower electronic states, in the DFT code (108 atoms): 36 s on one H200.", "r²SCAN single point, with a search for lower electronic states, in the DFT code, 9 runs (108 to 148 atoms): 656 to 4,641 s each on 16 vCPUs (AMD EPYC, Intel Xeon).", "PBEsol stresses of the perfect crystal, for its lattice, in the DFT code (1 atoms): 4 s on 16 vCPUs (AMD EPYC).", "PBEsol single point, with a search for lower electronic states, in the DFT code, 3 runs (108 to 147 atoms): 22 to 31 s each on one H200.", "RPBE stresses of the perfect crystal, for its lattice, in the DFT code (1 atoms): 5 s on 16 vCPUs (AMD EPYC).", "RPBE single point, with a search for lower electronic states, in the DFT code, 3 runs (108 to 147 atoms): 25 to 37 s each on one H200.", "RPBE single point, with a search for lower electronic states, in the DFT code (108 atoms): 30 s on one H100.", "r²SCAN single point, with a search for lower electronic states, in the DFT code, 2 runs (147 atoms): 46 to 67 s each on one H100.", "PBEsol single point, with a search for lower electronic states, in the DFT code, 4 runs (147 to 148 atoms): 501 to 1,102 s each on 16 vCPUs (AMD EPYC, Intel Xeon).", "RPBE single point, with a search for lower electronic states, in the DFT code, 4 runs (147 to 148 atoms): 411 to 1,310 s each on 16 vCPUs (AMD EPYC, Intel Xeon).", "r²SCAN relaxation (147 atoms): 27 s on one H100.", "r²SCAN relaxation, 6 runs (147 to 148 atoms): 452 to 584 s each on 16 vCPUs (AMD EPYC, AMD EPYC 9755, Intel Xeon).", "PBEsol single point, with a search for lower electronic states, in the DFT code (147 atoms): 39 s on one H100."]}